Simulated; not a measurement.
{"formula": "MgWO4", "space_group": "P2/c", "property": "Seebeck coefficient against doping and temperature", "of": {"carriers": "electrons"}, "method": {"name": "Boltzmann equation at a constant relaxation time, on r²SCAN's bands with spin–orbit coupling", "program": "The DFT code and BoltzTraP2 26.3.1", "known_error": "In our only tests with gaps over 1 eV in r²SCAN, on three oxides and TiCoSb, whose gaps reach 2.2 eV, it fell short of all 14 measured coefficients, typically by a third."}, "notes": ["BoltzTraP2 interpolated the bands from 359 k-points that symmetry leaves distinct, and misses further points near the edges by about 1 meV.", "Each mass is that of one parabolic band with as many electrons and the same conductivity or Seebeck coefficient.", "The values without an axis are for grains of all orientations side by side. In so low a symmetry the axes are the conductivity's principal ones, which are found anew at each doping and temperature.", "While one sign of carrier conducts, the coefficient depends on how the relaxation time changes with energy, and not on its length. The second set of values has scattering in proportion to the density of states, which in doped crystals missed measurements by more, nearly always falling short, and sometimes had the wrong sign.", "Doping only moves the Fermi level in the static crystal's bands, which is crude at 10²¹ per cm³. Phonon drag and polarons are left out, and whether the crystal can be so doped or so heated isn't calculated.", "The remaining notes are on the crystal's structure and ground state.", "In a wide-gap oxide of Ti, V, Nb, Ta, Mo or W, the gap in r²SCAN is typically 0 to 15% below the measured edge of absorption, by our tests."], "caution": "Some of these results are doubtful; see the notes after them.", "structure": {"cell": {"a": 4.685, "b": 5.687, "c": 4.923, "beta": 90.5}, "sites": [["Mg", "2e", 0, 0.1712, 0.25], ["W", "2f", 0.5, 0.6827, 0.25], ["O", "4g", 0.243, 0.1229, 0.5995], ["O", "4g", 0.284, 0.3925, 0.0634]], "relaxed_in": "r²SCAN", "starting_structure": "a measured one from the Crystallography Open Database"}, "values": {"net_doping_per_cm3": [1e+18, 1e+19, 1e+20, 1e+21], "seebeck_coefficient_microvolt_per_K": {"300 K": [-640, -443, -254, -113], "600 K": [-760, -562, -366, -185], "900 K": [-814, -615, -418, -225]}, "seebeck_coefficient_with_scattering_by_density_of_states_microvolt_per_K": {"300 K": [-558, -361, -172, -29], "600 K": [-669, -471, -276, -102], "900 K": [-738, -540, -343, -158]}, "seebeck_coefficient_by_axis_microvolt_per_K": {"best conducting": {"300 K": [-643, -446, -255, -104], "600 K": [-742, -544, -347, -160], "900 K": [-843, -645, -447, -253]}, "second": {"300 K": [-649, -451, -264, -138], "600 K": [-794, -595, -400, -220], "900 K": [-788, -590, -392, -197]}, "third": {"300 K": [-616, -418, -227, -74], "600 K": [-719, -521, -324, -143], "900 K": [-780, -582, -384, -196]}}, "conductivity_over_relaxation_time_1e18_per_ohm_m_s": {"300 K": [0.0089, 0.088, 0.85, 6.7], "600 K": [0.0061, 0.061, 0.6, 5.2], "900 K": [0.0046, 0.046, 0.45, 4.2]}, "conductivity_over_relaxation_time_by_axis_1e18_per_ohm_m_s": {"best conducting": {"300 K": [0.013, 0.13, 1.3, 10], "600 K": [0.0085, 0.085, 0.83, 7.0], "900 K": [0.0065, 0.065, 0.65, 6.3]}, "second": {"300 K": [0.009, 0.09, 0.87, 7.4], "600 K": [0.0074, 0.074, 0.74, 7.0], "900 K": [0.0058, 0.058, 0.57, 5.0]}, "third": {"300 K": [0.0044, 0.044, 0.41, 2.5], "600 K": [0.0023, 0.023, 0.22, 1.7], "900 K": [0.0014, 0.014, 0.14, 1.2]}}, "fermi_level_above_the_conduction_band_bottom_eV": {"300 K": [-0.13, -0.07, 0.0, 0.09], "600 K": [-0.33, -0.21, -0.09, 0.05], "900 K": [-0.56, -0.38, -0.2, -0.01]}, "conductivity_mass_in_electron_masses": {"300 K": [3.2, 3.2, 3.3, 4.2], "600 K": [4.6, 4.6, 4.7, 5.4], "900 K": [6.2, 6.2, 6.2, 6.8]}, "seebeck_mass_in_electron_masses": {"300 K": [3.1, 3.1, 3.2, 4.2], "600 K": [3.9, 3.9, 4.0, 4.2], "900 K": [4.0, 4.0, 4.0, 4.0]}, "highest_power_factor_over_relaxation_time_1e10_W_per_m_K2_s": {"300 K": 8.5, "600 K": 18, "900 K": 21}, "doping_at_that_power_factor_per_cm3": {"300 K": 1e+21, "600 K": 1e+21, "900 K": 1e+21}, "seebeck_coefficient_at_that_power_factor_microvolt_per_K": {"300 K": -113, "600 K": -185, "900 K": -225}, "gap_of_these_bands_eV": 3.78}, "ground_state": {"method": "r²SCAN", "program": "dft", "energy_above_hull_meV_per_atom": 0, "magnetic_order": "none"}, "notes_on_the_results": {"notes": ["The bands have a gap of 3.78 eV, against a gap of 3.80 eV without spin–orbit coupling.", "Within 0.3 eV of their bottom, the conduction bands have minima at the zone-boundary point k = (0, 0.5, 0) (one valley) and at Γ (one valley, 0.20 eV higher). Here k is in the reciprocal axes of the conventional cell. Valleys with a barrier of under 15 meV between them count as one.", "The highest power factor is sought among the dopings of 10¹⁷ to 10²¹ per cm³ that give the coefficient the carriers' own sign, and leave the Fermi level within 0.5 eV of the gap. At 300, 600 and 900 K it is still rising at one of those limits.", "The remaining notes are on the crystal's structure and ground state.", "Only estimates put some other structures of this formula higher, so one may still be lower. They rest partly on a stored DFT result in the DFT code's r²SCAN, and partly on a structure that a learned potential relaxed, and DFT didn't."]}, "run_times": {"this_property": ["r²SCAN+SOC single point with band energies, 3 runs (12 atoms, 72 k-points): from 21 s (bands at 93 k-points) to 70 s (bands at 279 k-points) on 16 vCPUs, summing to 1.9 min.", "BoltzTraP2, band interpolation and Boltzmann transport (12 atoms, 13 bands, 359 irreducible k-points): 8 s on 4 vCPUs (Intel Xeon).", "BoltzTraP2, band interpolation and search for valleys (12 atoms, 13 bands, 359 irreducible k-points): 4 s on 4 vCPUs (Intel Xeon).", "Together these used 31 vCPU-minutes."]}}